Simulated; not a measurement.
{"formula": "Ti4InAl", "space_group": "C2/m", "property": "orbital make-up of the electronic states", "method": {"name": "r²SCAN, with Löwdin's projections of the states", "program": "our DFT code", "known_error": "In our tests on 61 crystals, our DFT code and VASP agreed within 0.05 eV on a centre and 1 point on a share nine times in ten, but another choice of orbitals often changes a share by 10 to 60% of itself, and typically moves a centre by 0.1 eV, or by 0.3 for an early metal's d and 0.7 for a metal's p."}, "notes": ["Our DFT code projects the states on free atoms' orbitals, made orthogonal by Löwdin's method, and our own script averages over energy, so counts and shares are approximate.", "A shell's centre is the mean energy of the middle 80% of its filled states, over all its element's atoms, and its marks are the means around their 10% and 90% points. Its count includes its share of the bonds, so a formally empty shell has one too.", "Energies are from the Fermi level, and states are counted down to −17 eV. A shell may have gaps between its marks, so its centre is a mean and needn't be a level. Weight in a distant band can pull a mark far out, and the centre too.", "Densities of states are of both spins, and are converged to about 5%, except beside narrow peaks and in dips. Those at the Fermi level are averaged over about 0.1 eV, so beside a steep edge they take in its tail.", "The rest of the states lies in shells that aren't named, such as most elements' outer s, or in no orbital, as between the atoms. Most metals' empty p shells aren't projected on, so their neighbours' counts and shares take in part of that weight.", "These states are calculated without spin–orbit coupling, which would split In 5p."], "caution": "The crystal's structure or ground state is in some doubt; see the notes after the results.", "structure": {"cell": {"a": 9.777, "b": 3.035, "c": 7.727, "beta": 113.13}, "sites": [["Ti", "4i", 0.3326, 0, 0.1759], ["Ti", "4i", 0.3329, 0, 0.6582], ["In", "2a", 0, 0, 0], ["Al", "2c", 0, 0, 0.5]], "relaxed_in": "r²SCAN", "starting_structure": "a calculated one from the Alexandria database"}, "values": {"filled_shells": {"Ti 3d": {"electrons_per_atom": 2.9, "centre_eV": -1.15, "lower_mark_eV": -3.2, "upper_mark_eV": -0.3}, "In 5s": {"electrons_per_atom": 1.1, "centre_eV": -6.31, "lower_mark_eV": -8.2, "upper_mark_eV": -3.0}, "In 5p": {"electrons_per_atom": 2.6, "centre_eV": -2.75, "lower_mark_eV": -5.9, "upper_mark_eV": -0.9}, "Al 3p": {"electrons_per_atom": 2.5, "centre_eV": -2.5, "lower_mark_eV": -5.2, "upper_mark_eV": -0.7}}, "states_at_the_fermi_level_per_eV_per_atom": 0.44, "mean_states_per_eV_per_atom_in_ranges_from_the_fermi_level": {"−1.5 to 0 eV": 1.12, "−0.3 to 0 eV": 0.72, "0 to 0.3 eV": 0.63, "0 to 1.5 eV": 0.98}, "shares_at_the_fermi_level_percent": {"Ti 3d": 81, "Al 3p": 7, "In 5p": 5, "In 5s": 1, "the rest": 6}, "states_at_the_fermi_level_per_eV_per_atom_of_its_element": {"Ti 3d": 0.54, "In 5s": 0.014, "In 5p": 0.14, "Al 3p": 0.19}}, "ground_state": {"method": "r²SCAN", "program": "our DFT code", "energy_above_hull_meV_per_atom": 39, "magnetic_order": "antiferromagnetic"}, "notes_on_the_results": {"notes": ["Within 1.5 eV of the Fermi level the density of states, per eV and atom and averaged over about 0.1 eV, is highest (1.56) at −0.70 eV. It stays above half of that from −1.38 to −0.18 eV. Within 1.5 eV of the Fermi level it is lowest (0.44) at +0.05 eV.", "The remaining notes are on the crystal's structure and ground state.", "Only some starts reach its moments, and DFT often gives such a metal moments that the real one lacks, so this one's may not be real.", "In its magnetic order, a distortion strains the crystal by up to 0.8% and shifts atoms by up to 0.02 Å, which is averaged out in the structure that is given."]}, "run_times": {"this_property": ["Our DFT code, r²SCAN single point with density of states (12 atoms, 280 k-points, 1,680-point k-mesh for the density of states, spin-polarised): 3.7 min on 16 vCPUs (AMD EPYC)."]}}